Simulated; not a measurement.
{"formula": "Cu3SbS4", "space_group": "Pmn2_1", "property": "point defect", "of": {"defect": "Si on Sb's site"}, "method": {"name": "r²SCAN supercell at one k-point, searched from several starting structures in PBEsol, corrected for its size, and set against HSE06's band edges", "program": "VASP 6.6.1, with our DFT code for the band edges and the permittivity, and pydefect 0.10.1 for the correction", "known_error": "Twenty-four acceptors' levels were 0.26 eV from measured ones on average, and mostly too deep; formation energies were 0.5 eV off for Schottky and Frenkel pairs, nearly all in halides, and a like calculation of neutral oxygen vacancies was 0.8 eV off; those tests had no host whose gap r²SCAN closes."}, "notes": ["Charges from +1 to −1 were calculated, in a supercell of 64 atoms whose images lie 11.8 Å apart. There, at one mean-value k-point, away from Γ, VASP relaxed eight defect structures with PBEsol, and then, with r²SCAN, the best at each charge that the defect held. A relaxation stops, often at its first step in the second functional, once it is predicted to gain under 4 meV more in the first or 8 meV in the second, and that gain is counted. One that runs out of steps may have up to 50 meV left. The size correction (after Kumagai and Oba) uses a static permittivity of 19 to 26 by axis, from our DFT code's perturbation theory with r²SCAN. That functional gives this crystal next to no gap, so the permittivity is a rough one, from a coarse k-mesh that avoids the points of high symmetry.", "Only the nearest neighbours are listed, so longer bonds may be left out.", "The values leave out spin–orbit coupling.", "The remaining notes are on the crystal's structure and ground state.", "A real form can lie above another if it is made at high pressure or temperature. DFT can also misrank two forms, as r²SCAN puts rutile above anatase, and hcp Co above bcc.", "r²SCAN puts Cu's and Ag's filled d levels too high, so such a compound's gap is typically 0.6 to 1.1 eV too narrow, and can close."], "caution": "Some of these results are doubtful; see the notes after them.", "structure": {"cell": {"a": 7.551, "b": 6.544, "c": 6.266}, "sites": [["Cu", "2a", 0, 0.1664, 0], ["Cu", "4b", 0.2514, 0.3316, 0.499], ["Sb", "2a", 0, 0.8333, 0.5026], ["S", "2a", 0, 0.1802, 0.6356], ["S", "2a", 0, 0.8324, 0.1145], ["S", "4b", 0.2388, 0.3428, 0.1352]], "relaxed_in": "r²SCAN", "starting_structure": "a calculated one from the Materials Project"}, "values": {"host_band_gap_eV": 0.47, "stable_charges": [0, -1], "further_charges_may_be_stable": true, "transition_levels": [{"charges": "0/-1", "above_valence_band_eV": null, "below_conduction_band_eV": null}], "formation_energy_with_fermi_level_at_valence_band_top_eV": {"0": null, "-1": 0.35}, "formation_energy_with_fermi_level_in_mid_gap_eV": 0.11, "growth_for_these_energies": {"favours_the_defect": "most", "chemical_potentials_from_elements_at_0_K_eV": {"Si": -2.53, "Sb": -0.85}, "in_equilibrium_with": ["the phases into which the crystal would decompose, in its place", "elemental S", "solid Cu₉Sb₄S₁₂ (structure by analogy)", "solid CuS from our own calculations", "solid Cu₃SiS₄ from Alexandria"]}}, "ground_state": {"method": "r²SCAN", "program": "our DFT code", "energy_above_hull_meV_per_atom": 21, "magnetic_order": "none"}, "notes_on_the_results": {"notes": ["Aligned by the mean electrostatic potential, HSE06's valence-band top lies 0.61 eV below r²SCAN's, and its conduction-band bottom 0.13 eV below r²SCAN's, whose gap is 0.00 eV with the supercell's settings. Since its bands meet or nearly do, r²SCAN's edges needn't be the same states as HSE06's, so whatever rests on them is rough. Unless it is said below, a deep level stays put while those edges move, so its depth changes by that edge's shift.", "The level (0/−1) isn't settled: at a charge of 0, not every starting structure settled in the search for a distortion that traps its hole. It isn't known whether the defect can turn positive.", "At a charge of −1, it has 4 S at 2.16 Å, where Sb had 4 S at 2.43 Å.", "These energies put the crystal 21 meV per atom above its competing phases of other formulas, which is within the functional's error, so it is taken as level with them, which narrows the chemical potentials' range or fixes them.", "These further numbers aren't settled. A state at a charge of 0 isn't counted, since some of the charge is in a band. If it is counted, then by r²SCAN's own states, at +1, 0 and −1, (0/−1) lies 0.09 eV inside the valence band. A carrier in a wide orbital is counted from its band edge there, and moves with it from r²SCAN to HSE06. The energy of so spread a hole depends on the cell. At its one k-point, the perfect crystal's highest filled level lies 0.16 eV below the valence-band top.", "These numbers aren't settled, and are only for information. With the Fermi level at the valence-band top, the formation energy came out at 0.24 eV or less at a charge of 0. A bound isn't a run's energy, but that of the next charge with a weakly bound carrier added.", "With the Fermi level less than 0.13 eV below the conduction-band bottom its energy is below zero, so it would form until it had pushed the Fermi level back.", "The remaining notes are on the crystal's structure and ground state.", "Another structure of this formula, a measured one (COD 9011133) in space group I-42m, lies 7 meV per atom below the crystal."]}, "run_times": {"this_property": ["Our DFT code, r²SCAN single point (16 atoms, 36 k-points): 13 s on 4 vCPUs (AMD EPYC).", "Our DFT code, HSE06 single point with band energies, 2 runs (16 atoms, 54 k-points, bands at 4 k-points): 3.1 to 3.6 min each on 16 vCPUs (AMD EPYC).", "Our DFT code, HSE06 single point (16 atoms, 54 k-points): 1.7 min on 16 vCPUs (AMD EPYC).", "Our DFT code, r²SCAN single point with band energies (16 atoms, 64 k-points, bands at 4 k-points): 17 s on 4 vCPUs (AMD EPYC).", "Our DFT code, r²SCAN DFPT permittivity and Born charges with their ground state (16 atoms, 36 k-points): 4.6 min on 16 vCPUs (AMD EPYC).", "Our DFT code, r²SCAN DFPT Γ-point phonons with their ground state (16 atoms, 36 k-points): 47 min on 16 vCPUs (AMD EPYC).", "pydefect, finite-size charge corrections, 8 runs: 2 to 3 s each on 4 vCPUs (AMD EPYC), summing to 19 s.", "Its runs, timed or not, include those on the perfect crystal, and any on an element, but not those behind its hull of competing phases."]}}